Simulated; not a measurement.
{"formula": "TaVMn2", "space_group": "Pmma", "property": "optical response and colour of a metal", "method": {"name": "r²SCAN", "program": "dft", "known_error": "In our tests on 21 metals, its reflectance near 633 nm missed the measured one by 4 percentage points in the median, but by 19 to 28 in copper, TiN and AuAl₂, and in an earlier test by 38 in VN."}, "notes": ["The spectrum is that of independent particles, without local fields or spin–orbit coupling. The free electrons' damping isn't calculated, but taken as 0.1 eV. The transitions between bands are smeared by 0.1 eV, and their lifetimes, which would smooth peaks and dips, are left out.", "A reflectance is a flat surface's at normal incidence, and the colour is that of its mirror reflection in daylight. They and ε are means over polarisations. The film is free-standing and has that mean ε, and the sunlight is AM1.5G. The sphere is far smaller than the wavelength, and a value for a range is a mean over photon energy.", "These are the figures of the magnetic order that is given, and can change much with that order. The plasma energy and colour can be far off if the moments are false.", "The lowest plasmon is taken as the first energy at which ε₁ rises through zero with an ε₂ under 2, or under 5 if that zero is sharp. The strongest peak of energy loss can lie far higher. Over 8 eV ε₁ often grazes zero, so the plasmon can be many eV wide, and another zero could have counted. Its energy hasn't been tested against measurement.", "The remaining notes are on the crystal's structure and ground state.", "r²SCAN can give a metal moments that are too large, or that the real one lacks, and can choose the wrong order."], "caution": "The crystal's structure or ground state is in some doubt; see the notes after the results.", "values": {"unscreened_plasma_energy_of_free_electrons_eV": 4.4, "least_unscreened_plasma_energy_over_polarisations_eV": 3.87, "polarisation_of_plasmon_and_onset": "along b", "lowest_plasmon_eV": 21.46, "interband_onset_eV": null, "reflectance_percent": {"450 nm": 55, "550 nm": 54, "633 nm": 54, "650 nm": 55}, "permittivity_at_633_nm": {"ε1": 8.3, "ε2": 26}, "interband_ε2": {"0.5 eV": 42, "0.75 eV": 39, "1 eV": 34, "1.25 eV": 28, "1.5 eV": 26, "2 eV": 26, "3 eV": 25, "5 eV": 14}, "colour_CIELAB": {"L*": 78, "a*": 1, "b*": -1, "C*": 1}, "sunlight_absorbed_by_an_opaque_piece_percent": 43, "daylight_through_a_10_nm_film_percent": 17, "width_of_hyperbolic_range_eV": 0.0, "absorption_of_a_small_sphere_in_water_um2_per_um3": {"400 to 700 nm": 8.9, "700 to 1350 nm": 4.4}, "mean_interband_ε2_from_800_to_2500_nm": 33}, "structure": {"cell": {"a": 4.207, "b": 3.013, "c": 8.523}, "sites": [["Ta", "2e", 0.25, 0, 0.1268], ["V", "2e", 0.25, 0, 0.6234], ["Mn", "2f", 0.25, 0.5, 0.3841], ["Mn", "2f", 0.25, 0.5, 0.8699]], "relaxed_in": "r²SCAN", "starting_structure": "a calculated one from the Alexandria database"}, "ground_state": {"method": "r²SCAN", "program": "dft", "energy_above_hull_meV_per_atom": 84, "magnetic_order": "ferrimagnetic", "kind_of_order_is_decided_in_this_method": false}, "notes_on_the_results": {"notes": ["The free electrons' plasma energy is 4.40 eV (4.6 along a, 4.7 along b and 3.9 along c). The plasmon is given for light polarised along b, where the crystal conducts best. That polarisation's ε₁ first rises through zero at 0.91 eV, but with an ε₂ of 34 that is too damped to count as a plasmon. The lowest zero that is sharp, or has little loss, is the plasmon at 21.46 eV.", "For light polarised along b, the ε₂ of the transitions between bands is already over 1 at 0.3 eV, the lowest energy that is looked at, so no onset is given. A clear window, in which it stays under 1 just above the plasmon, is looked for only where the plasmon lies under 5 eV.", "The absorption of a small sphere of it in water has no strong, clear peak between 0.5 and 5 eV, but rises to 37 μm² per μm³ by 5 eV. The sphere's plasmon needs ε₁ near −3.5 and a small ε₂.", "From 3.22 eV to 3.36 eV, ε₁ is negative for one polarisation and positive for another, and that is the widest of several such stretches. But to count as hyperbolic it has to be larger in size than ε₂ in both, and no such range is 0.05 eV wide. Within that stretch it comes nearest at 3.32 eV, where ε is −0.66 + 25i along a, −0.52 + 23i along b and 0.78 + 24i along c.", "The remaining notes are on the crystal's structure and ground state.", "The magnetic order is undecided, since the lowest states are too close to rank with confidence."]}, "run_times": {"this_property": ["r²SCAN single point with independent-particle optics (8 atoms, 800 k-points, 400-point k-mesh for the optics, 135 bands, k·p interpolation between the k-points, spin-polarised): 64 s on 16 vCPUs (Intel Xeon)."]}}